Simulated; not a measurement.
{"formula": "K3SbBr6", "space_group": "P2_1/c", "property": "band gap", "method": {"name": "HSE06, without phonons or spin–orbit coupling, but for the values that name the coupling", "program": "dft", "known_error": "In our tests on 31 oxides and halides of Zn, Cd, Ga, In, Ge, Sn or Sb, HSE06's gap was nearly always narrower than the measured one, by 0.55 eV on average."}, "notes": ["The change that spin–orbit coupling makes to the gap is from HSE06 made self-consistent with it.", "Coordinates of k are in the reciprocal axes of the conventional cell."], "values": {"band_gap_eV": 3.8, "gap_type": "indirect", "valence_top_at": "zone-boundary point k = (0, 0.5, 0.5)", "conduction_bottom_at": "zone-boundary point k = (0.5, 0, 0)", "least_direct_gap_eV": 3.87, "least_direct_gap_at": "zone-boundary point k = (0.5, 0, 0)", "band_gap_with_spin_orbit_eV": 3.57, "least_direct_gap_with_spin_orbit_eV": 3.65}, "structure": {"cell": {"a": 7.504, "b": 8.365, "c": 13.139, "beta": 122.99}, "sites": [["K", "2a", 0, 0, 0], ["K", "4e", 0.206, 0.0974, 0.7473], ["Sb", "2d", 0.5, 0, 0.5], ["Br", "4e", 0.1317, 0.1685, 0.4406], ["Br", "4e", 0.2734, 0.7092, 0.4272], ["Br", "4e", 0.4081, 0.0532, 0.2652]], "relaxed_in": "r²SCAN+rVV10", "starting_structure": "a calculated one from the Open Quantum Materials Database"}, "ground_state": {"method": "r²SCAN+rVV10", "program": "dft", "energy_above_hull_meV_per_atom": 13, "band_gap_eV": 3.32, "band_gap_with_spin_orbit_eV": 3.1, "magnetic_order": "none"}, "run_times": {"this_property": ["HSE06 single point with band energies, 2 runs (20 atoms, 8 k-points): 27 s (bands at 2 k-points) and 36 s (bands at 4 k-points) on 16 vCPUs (Intel Xeon).", "HSE06+SOC single point with band energies (20 atoms, 8 k-points, bands at 2 k-points): 97 s on 32 vCPUs (Intel Xeon).", "Together these used 69 vCPU-minutes."]}}